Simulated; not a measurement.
{"formula": "AlSiSe3", "space_group": "P-31m", "property": "electric field gradients and quadrupole couplings", "method": {"name": "r²SCAN+rVV10", "program": "dft", "known_error": "In our tests on 74 crystals, 83 quadrupole couplings of various elements lay typically 10% from the measured ones, and within 25% four times in five, though small ones can be far off."}, "notes": ["The gradients are for atoms at rest. Vzz is the tensor's principal value of largest size. A coupling is the size of eQVzz/h, for the isotope's tabulated quadrupole moment Q (Stone, IAEA, INDC(NDS)-0833, 2021).", "The remaining notes are on the crystal's structure and ground state.", "The gap in r²SCAN+rVV10 is typically 20 to 30% too narrow, by our tests."], "structure": {"cell": {"a": 6.278, "c": 6.681}, "sites": [["Al", "2c", "1/3", "2/3", 0], ["Si", "2e", 0, 0, 0.1672], ["Se", "6k", 0.3541, 0, 0.2447]], "relaxed_in": "r²SCAN+rVV10", "starting_structure": "a calculated one, made by putting other elements into a structure from the Materials Project or the Crystallography Open Database and relaxing it with the learned potential PET-OMat"}, "values": {"sites": {"Al": {"Vzz_1e21_V_per_m2": -0.22, "asymmetry": 0.0, "Vzz_axis": "along c", "isotope": "27Al", "quadrupole_coupling_size_MHz": 0.785, "highest_NQR_line_MHz": 0.236}, "Si": {"Vzz_1e21_V_per_m2": -4.01, "asymmetry": 0.0}, "Se": {"Vzz_1e21_V_per_m2": 21.6, "asymmetry": 0.24}}}, "ground_state": {"method": "r²SCAN+rVV10", "program": "dft", "energy_above_hull_meV_per_atom": 1, "magnetic_order": "none"}, "notes_on_the_results": {"notes": ["By Löwdin's projections, Al's p orbital along the axis of Vzz holds 0.59 electrons, and the two across it 0.58 each on average. These counts move charge from anions to cations, so they compare only between sites with like neighbours, and to about 0.03 electron. In our tests an imbalance of under 0.2 electron followed the gradient poorly."]}, "run_times": {"this_property": ["r²SCAN+rVV10 single point with electric field gradients (10 atoms, 192 k-points): 12 s on 4 vCPUs (AMD EPYC).", "r²SCAN+rVV10 single point (10 atoms, 192 k-points): 16 s on 4 vCPUs (AMD EPYC).", "Together these used 1.9 vCPU-minutes."]}}